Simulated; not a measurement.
{"formula": "Cu6NbVTe8", "space_group": "P-42m", "property": "point defect", "of": {"defect": "Nb vacancy"}, "method": {"name": "r²SCAN+rVV10 supercell at one k-point, searched from several starting structures in PBEsol, corrected for its size, and set against HSE06's band edges", "program": "VASP 6.6.1, with our DFT code for the band edges and the permittivity, and pydefect 0.10.1 for the correction"}, "notes": ["Charges from +1 to −5 were calculated, in a supercell of 64 atoms whose images lie 11.8 Å apart. There, at one mean-value k-point, away from Γ, VASP relaxed 45 defect structures with PBEsol, and then, with r²SCAN+rVV10, the best at each charge that the defect held. A relaxation stops, often at its first step in the second functional, once it is predicted to gain under 4 meV more in the first or 8 meV in the second, and that gain is counted. One that runs out of steps may have up to 50 meV left. The size correction (after Kumagai and Oba) uses a static permittivity of 10.5 to 10.6 by axis.", "At a charge of −3 or above, the vacancy's holes can bond the anions around it in many ways. So further starting structures brought those anions together, or moved one towards the empty site. The most promising new structures, if any, were also relaxed in r²SCAN+rVV10, and count where it finds them clearly lower. A still lower one isn't ruled out.", "The remaining notes are on the crystal's structure and ground state.", "r²SCAN+rVV10 puts Cu's and Ag's filled d levels too high, so such a compound's gap is typically 0.6 to 1.1 eV too narrow, and can close."], "caution": "Some of these results are doubtful; see the notes after them.", "structure": {"cell": {"a": 5.877, "c": 11.739}, "sites": [["Cu", "2e", 0.5, 0, 0], ["Cu", "2f", 0.5, 0, 0.5], ["Cu", "2g", 0, 0, 0.2506], ["Nb", "1a", 0, 0, 0], ["V", "1c", 0, 0, 0.5], ["Te", "4n", 0.252, 0.252, 0.3745], ["Te", "4n", 0.2606, 0.2606, 0.8691]], "relaxed_in": "r²SCAN+rVV10", "starting_structure": "a guess, made by putting other elements into another crystal's structure, and relaxing or resizing it with learned potentials"}, "values": {"host_band_gap_eV": 1.35, "stable_charges": [1, 0, -1, -2], "further_charges_may_be_stable": true, "transition_levels": [{"charges": "+1/0", "above_valence_band_eV": 0.27, "below_conduction_band_eV": 1.08}, {"charges": "0/-1", "above_valence_band_eV": 0.63, "below_conduction_band_eV": 0.72}, {"charges": "-1/-2", "above_valence_band_eV": 0.98, "below_conduction_band_eV": 0.37}], "formation_energy_with_fermi_level_at_valence_band_top_eV": {"+1": 1.4, "0": 1.67, "-1": 2.29, "-2": 3.28, "-3": 5.25}, "formation_energy_with_fermi_level_in_mid_gap_eV": 1.62, "growth_for_these_energies": {"favours_the_defect": "most", "chemical_potentials_from_elements_at_0_K_eV": {"Nb": -2.21}, "in_equilibrium_with": ["elemental Te", "solid Cu₃VTe₄ from the Materials Project", "solid CuTe from the Materials Project"]}, "opposite_growth": {"chemical_potentials_from_elements_at_0_K_eV": {"Nb": -1.48}, "in_equilibrium_with": ["elemental Cu", "solid Cu₃NbTe₄ from the Materials Project", "solid VTe₂ (structure by analogy)"], "adds_to_formation_energy_eV": 0.74}, "unpaired_electrons": {"+1": 0, "0": 1, "-1": 2, "-2": 3}, "capture_of_a_carrier": {"charge_before": 0, "captures": "electron", "zero_phonon_line_eV": 0.72, "relaxation_energy_eV": 0.04, "mean_phonon_energy_meV": null, "huang_rhys_factor": null, "classical_barrier_to_nonradiative_capture_eV": null, "emission_peak_if_radiative_eV": 0.68, "emission_width_at_300_K_eV": 0.11}}, "ground_state": {"method": "r²SCAN+rVV10", "program": "our DFT code", "energy_above_hull_meV_per_atom": 0, "magnetic_order": "none"}, "notes_on_the_results": {"notes": ["Aligned by the mean electrostatic potential, HSE06's valence-band top lies 0.33 eV below r²SCAN+rVV10's, and its conduction-band bottom 0.23 eV above r²SCAN+rVV10's, whose gap is 0.79 eV with the supercell's settings. These values leave out spin–orbit coupling, which narrows the ground state's gap by 0.08 eV. Unless it is said below, a deep level stays put while those edges move, so its depth changes by that edge's shift.", "At a charge of −2, with three unpaired electrons and 62% of the atoms' spin on two V and four Te, its 4 nearest Te (at first 2.66 Å away) move about 0.15 Å inwards, and its 6 nearest Cu (at first 2.94 Å away) move by under 0.05 Å on average. At a charge of −1, with two unpaired electrons and 55% of the atoms' spin on two V and two Te, its 4 nearest Te (at first 2.66 Å away) move about 0.2 Å inwards, and its 6 nearest Cu (at first 2.94 Å away) move by under 0.05 Å on average. At a charge of 0, with one unpaired electron and 54% of the atoms' spin on one Te and two V, its 4 nearest Te (at first 2.66 Å away) move about 0.2 Å inwards, and its 6 nearest Cu (at first 2.94 Å away) move by under 0.05 Å on average. At a charge of +1, its 4 nearest Te (at first 2.66 Å away) move about 0.25 Å inwards, and its 6 nearest Cu (at first 2.94 Å away) move by under 0.05 Å on average.", "At a charge of 0 the defect can capture an electron from the conduction-band bottom, which frees 0.72 eV. The atoms then move, by 2.2 amu^½ Å in mass-weighted distance, and give 0.04 eV to phonons, so the emission peaks at 0.68 eV. They relax too little within the cell for the phonons' energy to be told from noise, but by a classical estimate the band is 0.11 eV wide at half its height at 300 K. As it came, that energy is 14 meV, for a Huang–Rhys factor of 2.7, which is only for information. The two states' parabolas cross 3.0 eV up, which is the classical barrier to capture without light. Any error in HSE06's gap passes into these energies. With so little relaxation the barrier can't be told from noise either. In our tests in GaN, this method's emission peaks were 0.15 to 0.9 eV too low.", "With the Fermi level at the conduction-band bottom, Cu on Nb's site and a distant vacancy of Cu together cost 0.7 eV less, so there this vacancy may turn into such a pair.", "These numbers aren't settled, and are only for information. With the Fermi level at the valence-band top, the formation energy came out at 7.26 eV at a charge of −4 and 9.47 eV at −5.", "At a charge of −3, where it isn't stable, the last carriers may be the band's own, which only so small a cell holds near the defect. The size correction reaches 1.7 eV, so the energy at a charge of −3 is less sure. The level (+1/0) lies inside r²SCAN's own valence band, and would leave the gap if it moved with that edge to HSE06's. Each charge's spin was chosen at a k-point that splits degenerate levels, and in PBEsol unless another came close there, so a higher one may be the true one."], "on_the_method": {"known_error": "This sort of defect wasn't checked systematically, but donors' levels deeper than 0.1 eV were 0.4 eV from measured ones on average, and anion vacancies' 0.6 eV; formation energies were 0.5 eV off for Schottky and Frenkel pairs, nearly all in halides, and a like calculation of neutral oxygen vacancies was 0.8 eV off."}}, "run_times": {"this_property": ["Our DFT code, r²SCAN single point, 2 runs (16 atoms): 22 s (32 k-points) and 39 s (100 k-points) on 4 vCPUs (AMD EPYC).", "Our DFT code, r²SCAN single point with band energies (16 atoms, 64 k-points, bands at 59 k-points): 23 s on 16 vCPUs (AMD EPYC).", "Our DFT code, r²SCAN single point with band energies, 2 runs (16 atoms): 32 s (64 k-points, bands at 13 k-points) and 33 s (75 k-points, bands at 4 k-points) on 4 vCPUs (AMD EPYC).", "Our DFT code, HSE06 single point with band energies (16 atoms, 75 k-points, bands at 5 k-points): 3.9 min on 32 vCPUs (AMD EPYC).", "Our DFT code, r²SCAN DFPT Γ-point phonons, permittivity and Born charges with their ground state (16 atoms, 64 k-points, further k-points of its own for the field's response): 2.1 min on 16 vCPUs (AMD EPYC).", "pydefect, finite-size charge corrections, 54 runs: 2 to 4 s each on 4 vCPUs, summing to 2.3 min.", "Its runs, timed or not, include those on the perfect crystal, and any on an element, but not those behind its hull of competing phases."]}}